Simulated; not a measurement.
{"formula": "Y2Cu2Sn3", "space_group": "Cmcm", "property": "orbital make-up of the electronic states", "method": {"name": "r²SCAN, with Löwdin's projections of the states", "program": "our DFT code", "known_error": "In our tests on 61 crystals, our DFT code and VASP agreed within 0.05 eV on a centre and 1 point on a share nine times in ten, but another choice of orbitals often changes a share by 10 to 60% of itself, and typically moves a centre by 0.1 eV, or by 0.3 for an early metal's d and 0.7 for a metal's p."}, "notes": ["Our DFT code projects the states on free atoms' orbitals, made orthogonal by Löwdin's method, and our own script averages over energy, so counts and shares are approximate.", "A shell's centre is the mean energy of the middle 80% of its filled states, over all its element's atoms, and its marks are the means around their 10% and 90% points. Its count includes its share of the bonds, so a formally empty shell has one too.", "Energies are from the Fermi level, and states are counted down to −12 eV, or −17 for Y 4d, Sn 5s and Sn 5p. A shell may have gaps between its marks, so its centre is a mean and needn't be a level. Weight in a distant band can pull a mark far out, and the centre too.", "Densities of states are of both spins, and are converged to about 5%, except beside narrow peaks and in dips. Those at the Fermi level are averaged over about 0.1 eV, so beside a steep edge they take in its tail.", "The rest of the states lies in shells that aren't named, such as most elements' outer s, or in no orbital, as between the atoms. Most metals' empty p shells aren't projected on, so their neighbours' counts and shares take in part of that weight.", "The d shell of Y is wide enough to take in part of the neighbours' states, so its weight in the filled states and at the Fermi level can be too high.", "These states are calculated without spin–orbit coupling, which would split Sn 5p.", "The remaining notes are on the crystal's structure and ground state.", "r²SCAN puts grey tin, the reference for Sn, about 0.1 eV per atom too far below white tin, the metal (against the real difference in Mehl et al., arXiv:2010.07168). So a metal's formation energy can be about 0.1 eV too high for each Sn atom, as our fit to measured intermetallics also finds, with a wide scatter. That changes its energy above the hull only where elemental Sn is a competing phase."], "values": {"filled_shells": {"Y 4d": {"electrons_per_atom": 2.2, "centre_eV": -2.55, "lower_mark_eV": -7.2, "upper_mark_eV": -0.6}, "Cu 3d": {"electrons_per_atom": 9.7, "centre_eV": -3.56, "lower_mark_eV": -4.3, "upper_mark_eV": -2.6}, "Sn 5s": {"electrons_per_atom": 1.4, "centre_eV": -8.1, "lower_mark_eV": -10.0, "upper_mark_eV": -3.5}, "Sn 5p": {"electrons_per_atom": 3.0, "centre_eV": -3.16, "lower_mark_eV": -6.3, "upper_mark_eV": -1.2}}, "states_at_the_fermi_level_per_eV_per_atom": 0.28, "mean_states_per_eV_per_atom_in_ranges_from_the_fermi_level": {"−1.5 to 0 eV": 0.35, "−0.3 to 0 eV": 0.18, "0 to 0.3 eV": 0.43, "0 to 1.5 eV": 0.43}, "shares_at_the_fermi_level_percent": {"Y 4d": 48, "Sn 5p": 35, "Cu 3d": 7, "Sn 5s": 2, "the rest": 9}, "states_at_the_fermi_level_per_eV_per_atom_of_its_element": {"Y 4d": 0.47, "Cu 3d": 0.067, "Sn 5s": 0.016, "Sn 5p": 0.23}}, "structure": {"cell": {"a": 4.502, "b": 19.343, "c": 7.05}, "sites": [["Y", "4c", 0, 0.0407, 0.25], ["Y", "4c", 0, 0.8395, 0.25], ["Cu", "8f", 0, 0.2966, 0.5549], ["Sn", "4c", 0, 0.2143, 0.25], ["Sn", "8f", 0, 0.4272, 0.0451]], "relaxed_in": "r²SCAN", "starting_structure": "a guess, made by putting other elements into a known structure and scaling its cell"}, "ground_state": {"method": "r²SCAN", "program": "our DFT code", "energy_above_hull_meV_per_atom": 46, "magnetic_order": "none"}, "notes_on_the_results": {"notes": ["Within 1.5 eV of the Fermi level the density of states, per eV and atom and averaged over about 0.1 eV, is highest (0.76) at the lower end of that range. Within 1.5 eV of the Fermi level it is lowest (0.15) at −0.25 eV."]}, "run_times": {"this_property": ["Our DFT code, r²SCAN single point with density of states (14 atoms, 320 k-points, 2,250-point k-mesh for the density of states): 59 s on 16 vCPUs (AMD EPYC)."]}}